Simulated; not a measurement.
{"formula": "Co2PtAl3", "space_group": "P4/mmm", "property": "magnetic moments under pressure", "method": {"name": "r²SCAN, from cells of slightly less and more volume with the shape and atoms relaxed, at 0 K", "program": "dft", "known_error": "In our tests of r²SCAN on three strongly magnetic metals, the net moment's fall with pressure was within 12% of the measured one in two of them, but three times too small in YFe₂, and in 29 crystals whose d ln m/d ln V was 1 or more, another meta-GGA found no magnetic order in half, and typically differed by a factor of two in the rest."}, "notes": ["The values leave out spin–orbit coupling.", "The remaining notes are on the crystal's structure and ground state.", "r²SCAN puts the magnetic metals Cr, Fe and Co too low in energy beside many of their compounds, so one that has been made can seem unstable, most of all where that element is among its competing phases.", "r²SCAN can give a metal moments that are too large, or that the real one lacks, and can choose the wrong order."], "caution": "The crystal's structure or ground state is in some doubt; see the notes after the results.", "values": {"log_moment_slope_with_log_volume": 1.87, "hydrostatic_bulk_modulus_GPa": 184}, "structure": {"cell": {"a": 2.917, "c": 8.808}, "sites": [["Co", "2g", 0, 0, 0.3381], ["Pt", "1a", 0, 0, 0], ["Al", "1d", 0.5, 0.5, 0.5], ["Al", "2h", 0.5, 0.5, 0.1868]], "relaxed_in": "r²SCAN", "starting_structure": "a calculated one from the Alexandria database"}, "ground_state": {"method": "r²SCAN", "program": "dft", "energy_above_hull_meV_per_atom": 39, "magnetic_order": "antiferromagnetic", "kind_of_order_is_decided_in_this_method": false}, "notes_on_the_results": {"notes": ["With 2% less and more volume (steps of 0.02 in ln V), and the shape and atoms relaxed, in the same magnetic order, the pressure changes by +3.85 and −3.51 GPa, which is a bulk modulus of 184 GPa. Each 1% of volume changes a by 0.34% and c by 0.32%.", "The integral of the spin density's size, which is 0.37 μB per atom, changes by −3.68% when squeezed and by +3.79% when stretched, so d ln m/d ln V is 1.87.", "The remaining notes are on the crystal's structure and ground state.", "The magnetic order is undecided, since the lowest states are too close to rank with confidence.", "In its magnetic order, a distortion strains the crystal by up to 2.5%, which is averaged out in the structure that is given."]}, "run_times": {"this_property": ["r²SCAN relaxation in a fixed cell, 8 runs (12 atoms, 576 k-points, spin-polarised): from 15 s (3 steps) to 32 s (4 steps) on 16 vCPUs (AMD EPYC), summing to 2.7 min."]}}